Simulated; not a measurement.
{"formula": "ScRhCuIn", "space_group": "F-43m", "property": "plasma frequency and Fermi velocity", "method": {"name": "r²SCAN", "program": "The DFT code and BoltzTraP2 26.3.1", "known_error": "In our tests on 28 metals, its plasma frequencies missed the measured ones by 13% in the median and were mostly too high, most of all in the magnets Fe and FeSn, at 1.7 and 2.6 times the measured."}, "notes": ["BoltzTraP2 interpolated the bands from 120 irreducible k-points. The sums over the Fermi surface are at 300 K, without spin–orbit coupling. The plasma frequency is Drude's, unscreened. All electrons are taken to have one mean free path λ, which isn't calculated. Correlations that make electrons heavier are left out."], "structure": {"cell": {"a": 6.405}, "sites": [["Sc", "4a", 0, 0, 0], ["Rh", "4c", 0.25, 0.25, 0.25], ["Cu", "4d", 0.75, 0.75, 0.75], ["In", "4b", 0.5, 0.5, 0.5]], "relaxed_in": "r²SCAN", "starting_structure": "a calculated one from the Open Quantum Materials Database"}, "values": {"plasma_frequency_eV": 5.59, "rms_fermi_velocity_1e5_m_per_s": 6.07, "resistivity_times_mean_free_path_1e-16_ohm_m2": 9.67}, "ground_state": {"method": "r²SCAN", "program": "dft", "energy_above_hull_meV_per_atom": 88, "magnetic_order": "none"}, "notes_on_the_results": {"notes": ["On their own k-mesh, these sums have 0.53 states per eV and atom at the Fermi level."]}, "run_times": {"this_property": ["r²SCAN single point with band energies, 3 runs (4 atoms, 9×9×9 k-mesh): from 9 s (bands at 47 k-points) to 20 s (bands at 320 k-points) on 4 vCPUs (AMD EPYC), summing to 39 s.", "BoltzTraP2, band interpolation and Boltzmann transport, 2 runs (4 atoms, 3 bands): 8 s (47 irreducible k-points) and 8 s (120 irreducible k-points) on 4 vCPUs (Intel Xeon).", "Together these used 3.7 vCPU-minutes."]}}